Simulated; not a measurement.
{"formula": "Ba2CaAu4Sn3", "space_group": "P-4m2", "property": "optical response and colour of a metal", "method": {"name": "r²SCAN", "program": "dft", "known_error": "In our tests on 21 metals, its reflectance near 633 nm missed the measured one by 4 percentage points in the median, but by 19 to 28 in copper, TiN and AuAl₂, and in an earlier test by 38 in VN."}, "notes": ["The spectrum is that of independent particles, without local fields or spin–orbit coupling. The free electrons' damping isn't calculated, but taken as 0.1 eV. The transitions between bands are smeared by 0.1 eV, and their lifetimes, which would smooth peaks and dips, are left out.", "A reflectance is a flat surface's at normal incidence, and the colour is that of its mirror reflection in daylight. They and ε are means over polarisations. The film is free-standing and has that mean ε, and the sunlight is AM1.5G. The sphere is far smaller than the wavelength, and a value for a range is a mean over photon energy.", "r²SCAN puts the filled d bands of Au too high, so any transitions from them begin too low, in a true metal by some tenths of an eV.", "The lowest plasmon is taken as the first energy at which ε₁ rises through zero with an ε₂ under 2, or under 5 if that zero is sharp. The strongest peak of energy loss can lie far higher. Over 8 eV ε₁ often grazes zero, so the plasmon can be many eV wide, and another zero could have counted. Its energy hasn't been tested against measurement."], "structure": {"cell": {"a": 4.864, "c": 11.468}, "sites": [["Ba", "2g", 0, 0.5, 0.2711], ["Ca", "1a", 0, 0, 0], ["Au", "1c", 0.5, 0.5, 0.5], ["Au", "1d", 0, 0, 0.5], ["Au", "2g", 0, 0.5, 0.8595], ["Sn", "1b", 0.5, 0.5, 0], ["Sn", "2g", 0, 0.5, 0.6218]], "relaxed_in": "r²SCAN", "starting_structure": "a calculated one from the Alexandria database"}, "values": {"unscreened_plasma_energy_of_free_electrons_eV": 3.54, "least_unscreened_plasma_energy_over_polarisations_eV": 2.97, "polarisation_of_plasmon_and_onset": "across c", "lowest_plasmon_eV": 10.75, "interband_onset_eV": null, "reflectance_percent": {"450 nm": 50, "550 nm": 55, "633 nm": 54, "650 nm": 54}, "permittivity_at_633_nm": {"ε1": 0.07, "ε2": 20}, "interband_ε2": {"0.5 eV": 50, "0.75 eV": 40, "1 eV": 24, "1.25 eV": 20, "1.5 eV": 14, "2 eV": 19, "3 eV": 10, "5 eV": 5.6}, "colour_CIELAB": {"L*": 79, "a*": -1, "b*": 4, "C*": 4}, "sunlight_absorbed_by_an_opaque_piece_percent": 45, "daylight_through_a_10_nm_film_percent": 27, "width_of_hyperbolic_range_eV": 0.0, "absorption_of_a_small_sphere_in_water_um2_per_um3": {"400 to 700 nm": 19, "700 to 1350 nm": 7.1}, "mean_interband_ε2_from_800_to_2500_nm": 27}, "ground_state": {"method": "r²SCAN", "program": "dft", "energy_above_hull_meV_per_atom": 53, "magnetic_order": "none"}, "notes_on_the_results": {"notes": ["The free electrons' plasma energy is 3.54 eV (3.8 across c and 3.0 along c). The plasmon is given for light polarised across c, where the crystal conducts best. That polarisation's ε₁ first rises through zero at 1.32 eV, but with an ε₂ of 16 that is too damped to count as a plasmon. The lowest zero that is sharp, or has little loss, is the plasmon at 10.75 eV.", "Up to 8 eV, the mean ε₂ of the transitions between bands has a local peak of 20 at 1.9 eV. For light polarised across c, the ε₂ of the transitions between bands is already over 1 at 0.3 eV, the lowest energy that is looked at, so no onset is given. A clear window, in which it stays under 1 just above the plasmon, is looked for only where the plasmon lies under 5 eV.", "At 633 nm, by axis, ε is 3.1 + 20i across c and −6.0 + 19i along c. Depending on the polarisation, it reflects 51% across c and 60% along c, a contrast of 8 points by the unrounded values.", "Between 0.5 and 5 eV, a small sphere of it in water absorbs with its most prominent peak at 1.52 eV, where its cross-section for each volume is 9.8 μm² per μm³ and ε is −3.9 + 14i for the polarisation that absorbs most. By 5 eV that cross-section has risen further, to 75. The sphere's plasmon needs ε₁ near −3.5 and a small ε₂.", "From 1.75 eV to 2.10 eV, ε₁ is negative for one polarisation and positive for another, and that is the widest of several such stretches. But to count as hyperbolic it has to be larger in size than ε₂ in both, and no such range is 0.05 eV wide. Within that stretch it comes nearest at 1.87 eV, where ε is 4.8 + 20i across c and −5.1 + 21i along c."]}, "run_times": {"this_property": ["r²SCAN single point with independent-particle optics (10 atoms, 256 k-points, 128-point k-mesh for the optics, 166 bands, k·p interpolation between the k-points): 1.7 min on 4 vCPUs (Intel Xeon)."]}}